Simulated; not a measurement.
{"formula": "SrIr4Sn6", "space_group": "I-42m", "property": "electric field gradients and quadrupole couplings", "method": {"name": "r²SCAN", "program": "dft", "known_error": "These runs use's own PAW data, which differ from the ground state's."}, "notes": ["The gradients are for atoms at rest. Vzz is the tensor's principal value of largest size. A coupling is the size of eQVzz/h, for the isotope's tabulated quadrupole moment Q (Stone, IAEA, INDC(NDS)-0833, 2021). A site's number counts its element's sites in the structure's order.", "Spin–orbit coupling is left out, which can move the gradients at and beside Ir and Sn. In our tests it moved some heavy elements' by next to nothing, and Bi's in Bi₂Se₃ by over half."], "caution": "Some of these results are doubtful; see the notes after them.", "values": {"sites": {"Sr": {"Vzz_1e21_V_per_m2": 9.61, "asymmetry": 0.0, "isotope": "87Sr", "quadrupole_coupling_size_MHz": 70.9, "highest_NQR_line_MHz": 11.8}, "Ir": {"Vzz_1e21_V_per_m2": 7.82, "asymmetry": 0.66, "Vzz_axis": "at right angles to c", "isotope": "191Ir", "quadrupole_coupling_size_MHz": 154, "highest_NQR_line_MHz": 82.5}, "Sn1": {"Vzz_1e21_V_per_m2": 31.2, "asymmetry": 0.16}, "Sn2": {"Vzz_1e21_V_per_m2": -25.6, "asymmetry": 0.05}}}, "structure": {"cell": {"a": 7.044, "c": 9.684}, "sites": [["Sr", "2a", 0, 0, 0], ["Ir", "8i", 0.1793, 0.1793, 0.419], ["Sn", "4c", 0, 0.5, 0], ["Sn", "8i", 0.1694, 0.1694, 0.7002]], "relaxed_in": "r²SCAN", "starting_structure": "a calculated one, made by putting other elements into a structure from the Materials Project or the Crystallography Open Database and relaxing it with the learned potential PET-OMat"}, "ground_state": {"method": "r²SCAN", "program": "dft", "energy_above_hull_meV_per_atom": 0, "magnetic_order": "none"}, "notes_on_the_results": {"notes": ["By Löwdin's projections in the DFT code, Ir's d orbitals hold 8.21 electrons, and dxy + dx²−y² − (dxz + dyz)/2 − dz² is +0.10, with z along the axis of Vzz. These counts move charge from anions to cations, so they compare only between sites with like neighbours, and to about 0.03 electron. A positive imbalance makes Vzz more positive, but uneven p orbitals, which aren't counted, often outweigh it.", "The gradient at Ir is less sure than the known error says.", "At Sr, Sn1 and Sn2, a coarser mesh of k-points may change the gradient by up to a quarter, or by 0.04 × 10²¹ V/m² where it is small."]}, "run_times": {"this_property": ["r²SCAN single point with electric field gradients (11 atoms, 9×9×9 k-mesh): 78 s on 4 vCPUs (Intel Xeon).", "r²SCAN single point with electric field gradients on a coarser k-mesh as a check (11 atoms, 7×7×7 k-mesh): 47 s on 4 vCPUs (Intel Xeon).", "r²SCAN single point (11 atoms, 7×7×7 k-mesh): 42 s on 4 vCPUs (AMD EPYC).", "Together these used 11 vCPU-minutes."]}}